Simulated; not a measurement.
{"formula": "CeO2", "space_group": "Fm-3m", "property": "relaxed structure and ground state", "method": {"name": "MS2", "program": "VASP 6.6.1", "in_general": "The crystal is relaxed with density functional theory in VASP, a plane-wave PAW code, using MS2, a meta-GGA functional, with spin. DFT starts from a learned potential's guess (PET-MAD or PET-OMat) where that lies near the starting structure, and from the starting structure too where the guess goes far. A few collinear magnetic orders are tried wherever a moment survives, and the relaxation keeps the starting symmetry unless such an order lowers it. All this is at 0 K, for perfectly ordered crystals, without zero-point energy, spin–orbit coupling, a Hubbard U or long-range dispersion forces. VASP gives the energies, forces and stresses, and our own optimiser moves the atoms and the cell, with the stress corrected for the finite cutoff. In our tests, runs on one structure settled in states up to 0.17 eV per atom apart, and volumes were up to 8% too small."}, "structure": {"cell": {"a": 5.413}, "sites": [["Ce", "4a", 0, 0, 0], ["O", "8c", 0.25, 0.25, 0.25]], "relaxed_in": "MS2", "starting_structure": "a measured one from the Crystallography Open Database", "before_relaxation": {"space_group": "Fm-3m", "cell": {"a": 5.41}, "sites": [["Ce", "4a", 0, 0, 0], ["O", "8c", 0.25, 0.25, 0.25]]}}, "values": {"volume_Å3_per_atom": 13.22, "density_g_per_cm3": 7.21, "formation_energy_eV_per_atom": -3.52, "band_gap_eV": 2.14, "least_direct_gap_eV": 2.24, "magnetic_order": "none"}, "measured": ["Measured at 295 K: a = 5.410 Å (Artini et al., Inorganic Chemistry, 2015; COD 4343161). The relaxed volume is 0.2% larger."], "notes_on_the_results": {"notes": ["Relaxed CeO₂: space group Fm-3m, 3 atoms in the primitive cell, 13.22 Å³ per atom, 7.21 g/cm³", "Neighbours: Ce has 8 O at 2.34 Å [CeO₈ cube]. O has 4 Ce at 2.34 Å. The shortest Ce–Ce distance is 3.83 Å.", "Formation energy: −3.520 eV per atom, from fcc Ce (space group Fm-3m) and O₂ molecules.", "Magnetism: no moments survive from a start with parallel spins.", "Band gap (MS2): 2.14 eV, indirect, from a point near k = (0.53, 0.53, 0) to L. The least direct gap is 2.24 eV, at a point near k = (0.57, 0.57, 0). Here k is in the reciprocal axes of the conventional cell."]}, "run_times": {"this_calculation": ["VASP, MS2 single point, 2 runs (3 atoms): 32 s (8×8×8 k-mesh) and 44 s (5×5×5 k-mesh, spin-polarised, light settings) on 4 vCPUs (AMD EPYC).", "The learned potential PET-OMat, finite-difference Hessian to precondition DFT's relaxation (3 atoms): 11 s on 4 vCPUs (AMD EPYC).", "VASP, MS2 relaxation (3 atoms, 5×5×5 k-mesh, 3 steps): 61 s on 4 vCPUs (AMD EPYC).", "VASP, MS2 single point with band energies (3 atoms, 6×6×6 k-mesh, bands at 91 k-points): 42 s on 4 vCPUs (AMD EPYC).", "Together these used 13 vCPU-minutes."]}}